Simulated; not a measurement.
{"formula": "AgPdF3", "space_group": "P2_1/m", "property": "electric field gradients and quadrupole couplings", "method": {"name": "r²SCAN", "program": "dft", "known_error": "In our tests on 74 crystals, 83 quadrupole couplings of various elements lay typically 10% from the measured ones, and within 25% four times in five, though small ones can be far off."}, "notes": ["The gradients are for atoms at rest. Vzz is the tensor's principal value of largest size. A site's number counts its element's sites in the structure's order.", "The remaining notes are on the crystal's structure and ground state.", "r²SCAN puts Cu's and Ag's filled d levels too high, so such a compound's gap is typically 1 to 2 eV too narrow, and can close."], "values": {"sites": {"Ag": {"Vzz_1e21_V_per_m2": 5.39, "asymmetry": 0.12, "Vzz_axis": "at 72° to its shortest bond (to F)"}, "Pd": {"Vzz_1e21_V_per_m2": null}, "F1": {"Vzz_1e21_V_per_m2": -14.7, "asymmetry": 0.7}, "F2": {"Vzz_1e21_V_per_m2": 16.2, "asymmetry": 0.31}}}, "structure": {"cell": {"a": 4.33, "b": 6.733, "c": 4.87, "beta": 96.83}, "sites": [["Ag", "2e", 0.3366, 0.25, 0.413], ["Pd", "2a", 0, 0, 0], ["F", "2e", 0.8316, 0.25, 0.8203], ["F", "4f", 0.2878, 0.5182, 0.7202]], "relaxed_in": "r²SCAN", "starting_structure": "a calculated one from the Alexandria database"}, "ground_state": {"method": "r²SCAN", "program": "dft", "energy_above_hull_meV_per_atom": 7, "magnetic_order": "none"}, "notes_on_the_results": {"notes": ["In 10²¹ V/m², Vzz comes out as −22.5 (asymmetry 0.24) at Pd. That isn't given as a value, since it's what is left of large parts that cancel, on which our codes have disagreed.", "By Löwdin's projections, Ag's d orbitals hold 9.92 electrons, and dxy + dx²−y² − (dxz + dyz)/2 − dz² is 0.00, with z along the axis of Vzz. These counts move charge from anions to cations, so they compare only between sites with like neighbours, and to about 0.03 electron. A positive imbalance makes Vzz more positive, but uneven p orbitals, which aren't counted, often outweigh it."]}, "run_times": {"this_property": ["r²SCAN single point with electric field gradients (10 atoms, 252 k-points): 13 s on 4 vCPUs (AMD EPYC).", "r²SCAN single point (10 atoms, 252 k-points): 26 s on 4 vCPUs (AMD EPYC).", "Together these used 2.6 vCPU-minutes."]}}